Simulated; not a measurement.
{"formula": "Ra2CuMn(P2O7)2", "space_group": "P1", "property": "altermagnetism and spin splitting", "method": {"name": "r²SCAN+U (U = 1.7 eV on Mn)", "program": "dft", "known_error": "Its classing of a given order agreed with a second analysis for all 137 antiferromagnets in our tests, so it is as sure as the calculated order and structure."}, "notes": ["In the calculated order, spins are opposed in all of the Cu–Mn pairs at 3.34 Å and in none at 4.31 Å. The real crystal's pattern can be another.", "The values leave out spin–orbit coupling.", "The remaining notes are on the crystal's structure and ground state.", "Nearly all the compounds of Ra from which the hull is built are copies of like elements' compounds, so a missing competing phase is likelier than usual.", "r²SCAN binds monovalent Cu in oxides too weakly against divalent Cu and the metal, by about 0.1 eV for each Cu atom in our test against measurement. So it makes Cu₂O unstable against CuO and Cu, though the real one is stable.", "r²SCAN+U can choose the wrong magnetic order, or give one to a crystal that really has none."], "caution": "The crystal's structure or ground state is in some doubt; see the notes after the results.", "structure": {"cell": {"a": 5.337, "b": 7.516, "c": 7.76, "alpha": 102.7, "beta": 91.12, "gamma": 94.13}, "sites": [["Ra", "1a", 0, 0, 0], ["Ra", "1a", 0.4154, 0.5495, 0.8603], ["Cu", "1a", 0.0161, 0.1329, 0.5315], ["Mn", "1a", 0.4061, 0.3887, 0.3356], ["P", "1a", 0.501, 0.9674, 0.3366], ["P", "1a", 0.5081, 0.039, 0.7072], ["P", "1a", 0.9167, 0.5088, 0.1485], ["P", "1a", 0.9279, 0.5864, 0.5315], ["O", "1a", 0.1127, 0.437, 0.5243], ["O", "1a", 0.1402, 0.3897, 0.1302], ["O", "1a", 0.2822, 0.1573, 0.7174], ["O", "1a", 0.2987, 0.1098, 0.3508], ["O", "1a", 0.4448, 0.8104, 0.184], ["O", "1a", 0.4825, 0.8971, 0.5177], ["O", "1a", 0.5006, 0.931, 0.8492], ["O", "1a", 0.6585, 0.5069, 0.5394], ["O", "1a", 0.6691, 0.3917, 0.1372], ["O", "1a", 0.7588, 0.154, 0.7127], ["O", "1a", 0.7643, 0.0653, 0.3389], ["O", "1a", 0.9242, 0.6275, 0.0144], ["O", "1a", 0.9464, 0.6449, 0.3416], ["O", "1a", 1.0002, 0.7537, 0.6722]], "relaxed_in": "r²SCAN+U (U = 1.7 eV on Mn)", "starting_structure": "a guess, made by putting other elements into another crystal's structure, with its cell estimated from like compounds, by learned potentials and a fit to DFT's volumes"}, "values": {"is_altermagnet": false, "largest_spin_moment_within_a_sphere_μB": 4.15}, "ground_state": {"method": "r²SCAN+U", "program": "dft", "energy_above_hull_meV_per_atom": 5, "magnetic_order": "antiferromagnetic"}, "notes_on_the_results": {"notes": ["It isn't an altermagnet, since a translation takes one spin's atoms to the other's, which makes the two spins' bands the same at every k-point. None of the orders that were searched is one.", "The remaining notes are on the crystal's structure and ground state.", "The crystal has moments on Cu, which has no U, and in our tests on such compounds the gap in r²SCAN+U was typically a third of HSE06's."]}}